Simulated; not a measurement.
{"material": "amorphous SiO₂/largely crystalline HfO₂ with an oxide layer of 75% Ge and 25% Al", "family": "dipole layers between amorphous silica and largely crystalline hafnia", "design": {"dopant": "Ge", "codopant": "Al", "share": 25}, "added_cations_1e14_per_cm2": {"Al": 1.81, "Ge": 5.44}, "method": "Learned potentials made this structure. NEP89 quenched the two films, and PET-MAD relaxed them, and then, with every mass set to 25 u, melted the middle of the stack at 5000 K, held it at 3200 K for 4.5 ps, cooled it to 1400 K in 9 ps and then to 100 K, and relaxed it. r²SCAN at 500 eV (PAW, Γ point, dipole correction) then relaxed it for up to 12 steps, towards 0.12 eV/Å. Atoms tagged 0 stayed where the potentials put them, and those tagged 2 moved as one body. The undoped stacks' and crystalline oxides' values were calculated beforehand in the DFT code, with the same PAW files. A threshold shift is the vacuum step of a blank, which is the same stack with a layer of HfO₂, less this stack's.", "check_against_measurements": "This method missed its check: for six elements, differences between mean shifts were 0.32 V off, where 0.25 was allowed and predicting no change gives 0.44. That supports a large change's direction, and not its size. The other quantities are unchecked. Measured with Al alone, in other stacks: +40 mV for each 10¹⁴/cm² (Suarez-Segovia et al., IEEE Electron Device Letters), and +0.12 V for 0.56 nm of its oxide (Zheng et al., IEEE Transactions on Electron Devices, 2022). No measured shift was compared for Ge.", "limits": "There is no silicon channel, gate metal or fixed charge, and the layer was put at the interface by hand. The potentials have no explicit long-range electrostatics. PET-MAD's energies favour large dipoles more than r²SCAN's do, so it probably exaggerates differences between layers. The slab's free faces can set its gap. The melt's height is fixed by an assumed volume for each oxide, which the added thickness mostly repeats.", "note": "This is one small glass. Its step scatters from glass to glass by 0.6 to 1.2 V, depending on the layer, so only the mean of many is a prediction. A state's shares are as the DFT code divides it among the atoms, and another division would give other shares.", "zero_of_the_shifts": "The blank only adds HfO₂ to HfO₂, which should shift nothing, yet its vacuum step lies 0.26 ± 0.05 V from that of the stack with no layer, for an unknown cause. So the zero of these shifts is unsure by about that much, and those from the blank were mostly more negative than the measured ones.", "threshold_shift_of_all_cells_V": {"mean": 0.017, "standard_error": 0.077, "cells": 126, "mean_from_the_stack_with_no_layer": 0.277}, "r2SCAN": {"vacuum_step_hafnia_less_silica_eV": -2.962, "slab_gap_eV": 2.743, "highest_filled_state_shares": {"Si": 0.05, "O": 0.95, "Hf": 0.0, "Ge": 0.0, "Al": 0.0}, "lowest_empty_state_shares": {"Si": 0.0, "O": 0.4, "Hf": 0.6, "Ge": 0.0, "Al": 0.0}, "threshold_shift_V": 1.436, "largest_force_left_eV_per_angstrom": 0.118, "dopants": {"Al": {"effective_coordination_number": 4.33, "oxygen_bond_angstrom": 1.82, "share_of_its_oxygens_on_Si": 0.5, "share_of_its_oxygens_on_Hf": 0.5}, "Ge": {"effective_coordination_number": 4.4, "oxygen_bond_angstrom": 1.794, "share_of_its_oxygens_on_Si": 0.33, "share_of_its_oxygens_on_Hf": 0.54}}, "Si_O_Si_bridges": 41, "oxygens_on_one_Si": 15, "O_O_bonds": 0}, "structure_from_the_learned_potentials": {"cell_angstrom": [10.5, 10.5, 29.0], "elements": "Si Si O O Si O Si O Si Si O O O O O O Si O O Si O O Si O O O O O Si O O O O Si O O Si Si O O Si O Si Si O O Si Si O O O O O O Si O O O O O O O Si O O Si O Si Si O O Si O O O Hf Hf O Hf Hf O Hf Hf O O O O O O Hf O O O O O O O O O Hf Hf O O O Hf Hf O O O Hf O O O O Hf O Hf O O Hf Hf O Hf Hf Hf Hf O O O O O Hf O Hf O O O O O Hf O O O Hf Ge O O O Ge O O Ge O O O O O O O O Al Ge O Ge Al O Ge", "tags": "10101111000111100010000110110000000110011110001110101001110001100001000111221222111212212211122122212112111212222121112212112121112222112121112211111111111111111111111", "positions_angstrom": [[8.21, 10.456, 13.164], [3.743, 7.962, 6.164], [9.341, 0.78, 12.458], [6.683, 7.696, 8.059], [1.322, 9.516, 14.68], [2.989, 3.661, 15.079], [4.181, 10.455, 14.507], [2.725, 5.633, 9.212], [7.82, 4.75, 7.217], [2.595, 2.684, 7.493], [5.491, 1.182, 6.33], [2.138, 0.721, 11.658], [9.629, 2.041, 16.455], [4.215, 10.279, 12.916], [6.608, 9.705, 9.972], [7.615, 5.301, 8.735], [2.109, 6.927, 8.473], [10.08, 1.79, 8.33], [2.701, 10.301, 15.059], [6.416, 6.373, 8.943], [4.412, 10.348, 8.292], [3.906, 3.559, 7.813], [4.159, 0.345, 6.756], [6.764, 7.133, 10.439], [4.688, 1.431, 14.959], [9.396, 4.462, 7.054], [10.353, 4.395, 17.95], [4.581, 0.789, 10.605], [6.806, 7.455, 6.447], [1.114, 6.364, 7.341], [6.284, 1.548, 8.827], [2.072, 2.208, 8.93], [2.573, 7.153, 5.312], [4.028, 4.717, 8.934], [5.128, 5.672, 8.281], [0.234, 1.831, 10.899], [10.379, 8.753, 9.392], [6.64, 1.864, 7.261], [7.368, 5.939, 6.192], [7.048, 3.497, 13.558], [0.572, 0.973, 12.35], [8.495, 0.142, 17.825], [7.52, 8.606, 10.774], [9.496, 8.738, 6.519], [3.752, 9.564, 5.864], [1.523, 3.654, 6.82], [3.685, 0.923, 11.901], [0.694, 1.375, 9.442], [4.425, 4.16, 10.396], [0.493, 5.216, 5.124], [5.018, 5.101, 12.902], [6.892, 3.44, 6.984], [6.794, 0.739, 13.641], [9.544, 8.254, 8.08], [1.056, 6.641, 5.749], [9.141, 8.626, 10.455], [7.603, 9.144, 12.358], [0.601, 10.215, 9.357], [3.296, 7.754, 7.728], [2.926, 1.389, 6.603], [8.011, 1.134, 6.864], [0.394, 9.777, 15.984], [2.545, 7.215, 15.838], [10.473, 7.84, 5.567], [5.292, 7.533, 5.831], [9.605, 1.288, 6.836], [10.063, 10.273, 6.454], [5.507, 0.269, 9.436], [0.107, 3.94, 6.116], [7.954, 8.522, 5.977], [10.096, 2.412, 5.727], [6.159, 4.826, 14.022], [0.566, 0.406, 18.37], [5.793, 9.236, 20.247], [1.897, 3.961, 22.059], [8.616, 0.46, 23.441], [9.406, 3.931, 19.74], [4.615, 7.466, 21.866], [3.37, 0.462, 23.45], [6.03, 2.212, 22.34], [0.363, 4.2, 15.054], [1.799, 9.136, 18.568], [9.597, 0.386, 19.724], [9.867, 3.964, 21.855], [0.517, 2.28, 20.057], [9.866, 0.463, 21.859], [4.666, 2.216, 23.817], [3.275, 9.332, 20.036], [4.615, 0.466, 21.863], [0.783, 5.712, 22.341], [1.978, 5.815, 16.475], [7.674, 4.068, 18.375], [8.447, 9.211, 19.959], [9.864, 7.463, 21.856], [1.896, 7.464, 22.06], [2.582, 7.147, 19.354], [9.914, 2.215, 23.815], [7.474, 9.213, 23.864], [7.473, 5.708, 23.87], [4.438, 0.479, 19.726], [6.03, 9.212, 22.343], [3.22, 4.771, 18.518], [0.916, 2.087, 13.539], [2.223, 2.212, 23.876], [9.48, 7.436, 19.808], [6.942, 2.123, 18.087], [5.261, 9.371, 15.123], [2.224, 9.213, 23.875], [0.465, 9.168, 20.244], [3.368, 7.462, 23.452], [7.145, 0.462, 22.049], [4.616, 3.97, 21.865], [1.895, 0.462, 22.062], [2.966, 0.45, 18.268], [0.783, 2.212, 22.344], [5.793, 2.219, 20.169], [7.026, 9.203, 18.456], [5.279, 8.091, 18.024], [9.915, 9.208, 23.815], [8.619, 7.459, 23.442], [1.415, 5.838, 18.433], [7.472, 2.21, 23.864], [3.97, 4.515, 16.521], [4.421, 7.661, 19.767], [0.782, 9.212, 22.344], [5.869, 7.374, 16.041], [7.146, 3.962, 22.05], [1.734, 7.895, 14.623], [2.238, 4.472, 12.531], [5.872, 5.735, 17.281], [7.142, 7.46, 22.057], [3.368, 3.962, 23.451], [9.914, 5.71, 23.812], [8.618, 3.96, 23.44], [5.616, 5.697, 19.997], [6.704, 6.228, 14.59], [4.665, 5.713, 23.827], [6.965, 1.52, 16.076], [2.222, 5.713, 23.871], [4.468, 3.763, 19.713], [5.858, 0.41, 18.287], [0.396, 5.602, 20.204], [4.667, 9.215, 23.821], [6.028, 5.71, 22.348], [6.996, 5.681, 18.722], [4.08, 2.397, 12.534], [8.45, 2.082, 19.615], [0.728, 10.008, 13.279], [3.89, 4.061, 12.055], [1.787, 2.798, 17.325], [0.246, 7.521, 18.249], [0.254, 3.32, 16.546], [5.557, 3.944, 15.313], [1.176, 7.748, 9.529], [4.044, 6.575, 15.519], [8.572, 10.186, 14.793], [3.149, 2.252, 19.913], [8.348, 5.637, 20.124], [2.668, 8.314, 16.995], [7.821, 7.239, 18.442], [6.845, 10.262, 15.384], [6.208, 2.264, 14.568], [7.206, 8.859, 16.446], [1.645, 3.591, 13.959], [9.528, 0.287, 16.281], [5.128, 3.181, 17.864], [1.788, 1.753, 18.748]]}, "structure_after_r2SCAN": {"cell_angstrom": [10.5, 10.5, 29.0], "elements": "Si Si O O Si O Si O Si Si O O O O O O Si O O Si O O Si O O O O O Si O O O O Si O O Si Si O O Si O Si Si O O Si Si O O O O O O Si O O O O O O O Si O O Si O Si Si O O Si O O O Hf Hf O Hf Hf O Hf Hf O O O O O O Hf O O O O O O O O O Hf Hf O O O Hf Hf O O O Hf O O O O Hf O Hf O O Hf Hf O Hf Hf Hf Hf O O O O O Hf O Hf O O O O O Hf O O O Hf Ge O O O Ge O O Ge O O O O O O O O Al Ge O Ge Al O Ge", "tags": "10101111000111100010000110110000000110011110001110101001110001100001000111221222111212212211122122212112111212222121112212112121112222112121112211111111111111111111111", "positions_angstrom": [[8.185, 10.25, 13.122], [3.743, 7.962, 6.164], [9.326, 0.592, 12.451], [6.683, 7.696, 8.059], [1.253, 9.185, 14.585], [2.914, 3.353, 15.055], [4.098, 10.162, 14.455], [2.734, 5.638, 9.222], [7.82, 4.75, 7.217], [2.595, 2.684, 7.493], [5.491, 1.182, 6.33], [2.107, 0.431, 11.575], [9.523, 1.662, 16.404], [4.158, 10.06, 12.863], [6.662, 9.681, 9.919], [7.615, 5.301, 8.735], [2.109, 6.927, 8.473], [10.08, 1.79, 8.33], [2.626, 9.956, 15.007], [6.416, 6.373, 8.943], [4.412, 10.348, 8.292], [3.906, 3.559, 7.813], [4.159, 0.345, 6.756], [6.723, 7.097, 10.432], [4.606, 1.126, 14.934], [9.396, 4.462, 7.054], [10.256, 3.984, 17.872], [4.632, 0.681, 10.632], [6.806, 7.455, 6.447], [1.114, 6.364, 7.341], [6.284, 1.548, 8.827], [2.072, 2.208, 8.93], [2.573, 7.153, 5.312], [4.028, 4.717, 8.934], [5.128, 5.672, 8.281], [0.262, 1.721, 10.926], [10.383, 8.726, 9.387], [6.64, 1.864, 7.261], [7.368, 5.939, 6.192], [6.979, 3.182, 13.516], [0.564, 0.736, 12.299], [8.425, -0.262, 17.757], [7.52, 8.538, 10.718], [9.496, 8.738, 6.519], [3.752, 9.564, 5.864], [1.523, 3.654, 6.82], [3.637, 0.718, 11.856], [0.696, 1.35, 9.43], [4.38, 4.085, 10.386], [0.493, 5.216, 5.124], [4.947, 4.847, 12.92], [6.892, 3.44, 6.984], [6.744, 0.481, 13.602], [9.544, 8.254, 8.08], [1.056, 6.641, 5.749], [9.145, 8.565, 10.448], [7.567, 8.97, 12.318], [0.576, 10.194, 9.326], [3.296, 7.754, 7.728], [2.926, 1.389, 6.603], [8.011, 1.134, 6.864], [0.315, 9.404, 15.893], [2.463, 6.871, 15.741], [10.473, 7.84, 5.567], [5.292, 7.533, 5.831], [9.605, 1.288, 6.836], [10.063, 10.273, 6.454], [5.537, 0.24, 9.414], [0.107, 3.94, 6.116], [7.954, 8.522, 5.977], [10.096, 2.412, 5.727], [6.111, 4.508, 13.983], [0.478, -0.022, 18.298], [5.7, 8.798, 20.173], [1.775, 3.521, 21.98], [8.494, 0.02, 23.362], [9.306, 3.518, 19.656], [4.493, 7.026, 21.786], [3.248, 0.022, 23.371], [5.909, 1.772, 22.261], [0.273, 3.86, 14.989], [1.718, 8.713, 18.501], [9.506, -0.035, 19.639], [9.745, 3.524, 21.775], [0.421, 1.851, 19.985], [9.744, 0.023, 21.779], [4.544, 1.776, 23.738], [3.194, 8.897, 19.958], [4.494, 0.026, 21.783], [0.661, 5.272, 22.261], [1.901, 5.481, 16.406], [7.583, 3.659, 18.298], [8.354, 8.791, 19.882], [9.743, 7.024, 21.776], [1.774, 7.024, 21.981], [2.498, 6.728, 19.253], [9.792, 1.775, 23.735], [7.352, 8.773, 23.785], [7.351, 5.268, 23.79], [4.343, 0.054, 19.643], [5.909, 8.772, 22.263], [3.1, 4.341, 18.463], [0.976, 1.757, 13.544], [2.101, 1.773, 23.797], [9.382, 7.013, 19.722], [6.859, 1.72, 18.016], [5.178, 9.054, 15.04], [2.102, 8.773, 23.796], [0.364, 8.735, 20.173], [3.246, 7.022, 23.373], [7.023, 0.022, 21.97], [4.494, 3.53, 21.786], [1.774, 0.022, 21.983], [2.88, 0.033, 18.202], [0.661, 1.772, 22.265], [5.68, 1.788, 20.114], [6.944, 8.803, 18.37], [5.198, 7.705, 17.945], [9.793, 8.769, 23.736], [8.498, 7.019, 23.362], [1.317, 5.42, 18.338], [7.35, 1.77, 23.784], [3.917, 4.174, 16.475], [4.34, 7.228, 19.675], [0.66, 8.772, 22.264], [5.782, 7.032, 15.956], [7.024, 3.522, 21.971], [1.667, 7.562, 14.525], [2.164, 4.292, 12.535], [5.756, 5.365, 17.223], [7.02, 7.02, 21.978], [3.246, 3.522, 23.372], [9.792, 5.27, 23.732], [8.497, 3.52, 23.36], [5.518, 5.274, 19.932], [6.681, 5.886, 14.587], [4.543, 5.273, 23.747], [6.878, 1.171, 16.033], [2.1, 5.273, 23.792], [4.362, 3.334, 19.632], [5.785, 0.004, 18.236], [0.3, 5.178, 20.125], [4.545, 8.775, 23.742], [5.906, 5.27, 22.269], [6.892, 5.269, 18.635], [3.935, 2.206, 12.521], [8.364, 1.665, 19.552], [0.681, 9.722, 13.194], [3.81, 3.875, 12.012], [1.677, 2.372, 17.234], [0.15, 7.106, 18.176], [0.163, 2.929, 16.448], [5.498, 3.615, 15.275], [1.184, 7.74, 9.536], [3.968, 6.244, 15.439], [8.507, 9.88, 14.736], [3.042, 1.829, 19.836], [8.246, 5.222, 20.05], [2.59, 7.954, 16.916], [7.729, 6.828, 18.356], [6.765, 9.926, 15.289], [6.122, 1.957, 14.529], [7.116, 8.516, 16.354], [1.605, 3.314, 13.903], [9.458, -0.09, 16.215], [5.052, 2.791, 17.81], [1.691, 1.336, 18.656]]}, "run_times": ["melt and quench of 2 cells with the learned potential PET-MAD, 64 runs (167 atoms): 1,915 to 5,042 s each on 4 vCPUs (AMD EPYC, Intel Xeon).", "r²SCAN relaxation, 128 runs (167 atoms): 102 to 1,306 s each on 16 vCPUs (AMD EPYC, Intel Xeon).", "HSE06 single point, 4 runs (167 atoms): 376 to 426 s each on 16 vCPUs (AMD EPYC)."]}